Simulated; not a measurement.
{"step": "HCl* → Cl* + H*", "covered_by": "Cl*, 6 in the cell, or 5.6 a nm²", "face": "Rh(211)", "about": "Part of a network of reactions for the thermal atomic layer deposition of Rh on itself. The slab was cut from the crystal at rev-vdW-DF2's lattice (a = 3.811 Å), and is 8.4 Å thick, with its lowest 50% of atoms held. It has (111) terraces three atoms wide, between (100) steps. In rev-vdW-DF2's tests of this slab with Cl, CO and an adatom, a finer k-mesh than the energies' moved an energy of adsorption by up to 0.02 eV (1.3%), a wider cell (where the site was the same) by 0.006 eV (0.4%), and more held layers by 0.03 eV (1.7%), where the percentages are of those energies' mean size. The clean slab has no moment in rev-vdW-DF2, but r²SCAN+rVV10 has a magnetic state that is 2 meV an atom lower, which isn't used.", "method": "Plane-wave PAW DFT in our DFT code. rev-vdW-DF2 made the structures and vibrations, from starts that learned potentials proposed, and r²SCAN+rVV10, optB88-vdW and RPBE are single points on those structures. optB88-vdW is close kin to rev-vdW-DF2, so their agreement shows little. RPBE has no dispersion, so it binds large fragments too weakly, to the slab and to each other. A star marks what is adsorbed. Energies are electronic, with no zero-point energy unless they say so. PET-MAD ran with D3 dispersion. The slab is Rh72, with its lowest 36 atoms held, in a cell of 1.07 nm² by 22.5 Å, with a dipole correction. Its k-mesh is 2×2 shifted for structures and 3×3 for energies, which are extrapolated from a Gaussian smearing of 0.2 eV. Each energy had a search for lower electronic states. rev-vdW-DF2's also tested for a magnet, and the other methods have spin only where it found one. In a bond or a structure the slab's atoms are marked (s) and the layer's (l), and z is from the slab's highest atom under the layer alone. Atoms count as bonded within 1.22 times the sum of their covalent radii plus 0.1 Å, and hollows of different stacking aren't told apart. Wavenumbers are with the slab held still, so by the reduced mass the stretch of a bond to one of its atoms is too low, by up to about half where that atom is much the lighter. The layer is held still too, so the stretch of a heavy atom's bond to one of its light atoms can be several times too low. The layer's copies are spectators, and whatever the equation names is added to them. Every structure has that same count, which stay whole on the slab but are arranged anew, and its energy is taken against the layer alone, as its own search arranged it, which needn't be the lowest way. What is added can squeeze the spectators into the rest of a small cell, which can cost more than on a wide face at this coverage. Only a metal atom that is added, bare or in a complex, may bond to spectators, and not if one of its ligands is their like. Any other bond to one counts as another species, and so as another step. Whether such a layer would form, or last at a process's temperature, isn't tested here. Each reactant and product is at its lowest found, in a cell of its own with the whole layer.", "the_layer_alone_in_rev-vdW-DF2": {"copies_by_their_bonds": {"Cl to 3 Rh": 3, "Cl to 2 Rh": 3}}, "search": "The learned potential PET-MAD began 18 scans and 40 guesses with the bonds half made, tried tops in 64 further arrangements of the spectators, and refined the lowest. DFT tried 3 of its lowest paths, and a lower one may exist. Moves between sites, of the spectators too, are taken to be faster than the step.", "known_errors": ["Against 15 barriers of small molecules on Ru, Rh, Ir and NiAl, derived from measurements (three are those of functionals that match molecular beams, one of them RPBE), the mean absolute error was 0.41 eV (46% of the mean size) in rev-vdW-DF2, 0.50 (55%) in r²SCAN+rVV10, 0.35 (39%) in optB88-vdW and 0.16 (18%) in RPBE. On average rev-vdW-DF2 put the 7 from the gas 0.56 eV (77%) too low, the 5 splittings on the surface 0.29 eV (31%) too low and the 3 recombinations 0.28 eV (22%) too high. In rev-vdW-DF2, 29 differences between them of over 0.2 eV (0.87 on average) were 58% off, and 86% had the right sign. So rev-vdW-DF2 missed our pass mark (0.2 eV and 25%, with differences under 50% off and 85% right in sign). RPBE met it. Trends between faces are barely tested. No measured case had a halogen, a precursor or a large ligand, or was on Mo or a silicide.", "That check is of clean faces. Among spectators only two values were checked, water's binding among O on Ru and CO's barrier to burning among O on Rh (with 0.44 of a layer, against the measured 0.5), and the mean absolute error was 0.18 eV (20% of the mean size) in rev-vdW-DF2, 0.33 (37%) in r²SCAN+rVV10, 0.18 (21%) in optB88-vdW and 0.27 (30%) in RPBE. These are too few for a pass.", "A lower arrangement may exist. A fragment that is no step's reactant has seldom had such a start.", "Of 161 random states and tops on covered faces, a search twice as long from another seed found one lower by over 0.1 eV for 29 (18%), by 1.12 eV at most, and only a higher one for 25. It found one for 1 of the 2 that had none.", "In 14 random cases with no spin in the narrower cells, VASP's r²SCAN+rVV10 gave the saddles' heights over their two ends within 0.008 eV of this program's on average (1.0% of their mean size), and 0.04 eV at worst."], "outcome": "The top is a saddle that was converged on DFT's forces, with a negative curvature along its mode. DFT relaxations from its two sides gave the structures before and after it. Those could stop at 0.05 eV/Å, so either may be a shelf and no true minimum.", "top_above_the_reactants_eV": {"covered": {"rev-vdW-DF2": 0.08, "r²SCAN+rVV10": 0.11, "optB88-vdW": 0.12, "RPBE": 0.17, "range": "0.09 eV, 75% of their mean size (0.04 eV without RPBE)"}}, "top_above_the_free_molecule_eV": {"covered": {"rev-vdW-DF2": -0.43, "r²SCAN+rVV10": -0.56, "optB88-vdW": -0.41, "RPBE": 0.34, "range": "0.90 eV, 207% of their mean size (0.15 eV without RPBE)", "signs": "differ, but only by RPBE's"}}, "top_above_the_products_eV": {"covered": {"rev-vdW-DF2": 0.61, "r²SCAN+rVV10": 0.78, "optB88-vdW": 0.57, "RPBE": 0.5, "range": "0.28 eV, 46% of their mean size (0.21 eV without RPBE)"}}, "reaction_energy_eV": {"covered": {"rev-vdW-DF2": -0.53, "r²SCAN+rVV10": -0.67, "optB88-vdW": -0.45, "RPBE": -0.33, "range": "0.34 eV, 69% of their mean size (0.22 eV without RPBE)", "signs": "agree"}}, "rates": {"about": "By transition-state theory, at kT/h over the highest in free energy of the top and the two sides, with no tunnelling, diffusion or count of equivalent paths. Where two fragments meet, a constant is per site, and is to be multiplied by both coverages. The adsorbate's atoms vibrate harmonically on a rigid slab, with imaginary modes and those under 50 cm⁻¹ raised to that, which understates the entropy of what is loosely bound. They leave out the layer's own vibrations and the entropy of its arrangements.", "°C": [200, 300, 400], "forward": {"rev-vdW-DF2_zero_point_change_to_the_top_eV": -0.12, "rev-vdW-DF2_prefactor_over_the_top_at_300_°C_per_s": "2.9e+12", "log10_rate_constant_per_s": {"rev-vdW-DF2": [12.8, 12.8, 12.8], "r²SCAN+rVV10": [12.5, 12.6, 12.6], "optB88-vdW": [12.4, 12.4, 12.5], "RPBE": [11.8, 12.0, 12.1], "range": [1.0, 0.8, 0.7], "range_without_RPBE": [0.4, 0.4, 0.3]}}, "backward": {"rev-vdW-DF2_zero_point_change_to_the_top_eV": -0.1, "rev-vdW-DF2_prefactor_over_the_top_at_300_°C_per_s": "5.9e+12", "log10_rate_constant_per_s": {"rev-vdW-DF2": [7.2, 8.2, 9.0], "r²SCAN+rVV10": [5.4, 6.7, 7.7], "optB88-vdW": [7.6, 8.6, 9.2], "RPBE": [8.3, 9.2, 9.8], "range": [2.9, 2.5, 2.1], "range_without_RPBE": [2.2, 1.9, 1.5]}}, "from_the_gas": {"about": "Of an ideal gas that is trapped at every collision, and then either leaves or takes this step, on 15 sites a nm². It assumes a free way to where the path begins, which may be a ready hole in the layer, so the real chance may be orders of magnitude lower.", "collisions_per_site_and_s_at_10_Pa": [13000.0, 12000.0, 11000.0], "log10_chance_per_collision_if_the_way_in_is_free": {"rev-vdW-DF2": [0.0, 0.0, 0.0], "r²SCAN+rVV10": [0.0, 0.0, 0.0], "optB88-vdW": [0.0, 0.0, 0.0], "RPBE": [-5.4, -4.9, -4.4], "range": [5.4, 4.9, 4.4], "range_without_RPBE": [0.0, 0.0, 0.0]}}}, "in_rev-vdW-DF2": {"apart": {"HCl*": "Cl to 1 Rh", "Cl*": "Cl to 2 Rh", "H*": "H to 2 Rh"}, "along_the_path": {"before": {"eV_against_the_top_on_the_structures_mesh": -0.08, "parting_Cl1–H2_Å": 1.33, "bonded": "Cl to 1 Rh"}, "top": {"eV_against_the_top_on_the_structures_mesh": 0.0, "parting_Cl1–H2_Å": 1.53, "bonded": "Cl to 1 Rh; H to 1 Rh"}, "after": {"eV_against_the_top_on_the_structures_mesh": -0.47, "parting_Cl1–H2_Å": 2.98, "bonded": "Cl to 1 Rh; H to 3 Rh"}}, "at_the_top": {"bonds_to_the_slab_Å": {"Cl1–Rh(s)": [2.41], "H2–Rh(s)": [1.97]}, "own_bonds_Å": {"Cl1–H2": 1.53}, "bader_charge_e": -0.09, "bader_charges_e": {"Cl1": -0.31, "H2": 0.22}, "work_function_eV": {"the_layer_alone": 5.68, "with_it": 5.69}, "wavenumbers_cm-1": "561i 91 176 265 489 647", "to_the_nearest_spectators_Å": ["H2–Cl(l) 2.66", "H2–Cl(l) 3.51", "Cl1–Cl(l) 3.63"], "structure_Å": "Cl1 0.00 0.00 1.40; H2 -0.54 -1.28 0.75; Rh(s) 0.60 0.95 -0.73; Rh(s) -1.03 -3.07 0.07; Cl(l) 0.65 -3.45 1.73; Cl(l) -3.09 -3.57 1.53; Cl(l) -3.62 0.13 1.64"}}, "notes": ["On the clean face's lowest proposed path DFT found no saddle, as it only falls towards the products, so there is no top to compare.", "In RPBE the reactant lies above the free molecule at this structure, so barriers and rates from that state mean little there."], "doubts": ["The barrier to getting through the layer from the gas has no estimate here, and may be what limits this step."], "run_times": ["a search for a fragment's layers with the learned potential PET-MAD (90 atoms): 3,252 s on 16 vCPUs (AMD EPYC).", "anneals by molecular dynamics, and relaxations with a learned potential, and not DFT (78 atoms): 102 s on one shared H100.", "relaxations with a learned potential, and not DFT (78 atoms): 1 s on one shared H100.", "rev-vdW-DF2 relaxation of a slab in our DFT code, 4 runs (78 atoms): 85 to 139 s each on 16 vCPUs (AMD EPYC).", "rev-vdW-DF2 single point on a slab in our DFT code, with a search for lower electronic states, 4 runs (78 to 80 atoms): 28 to 529 s each on 16 vCPUs (AMD EPYC, Intel Xeon).", "a search for a fragment's poses with the learned potential PET-MAD (74 atoms): 260 s on 16 vCPUs (Intel Xeon).", "a search for a step's saddles with the learned potential PET-MAD, 2 runs (74 to 80 atoms): 889 to 2,497 s each on 16 vCPUs (AMD EPYC, Intel Xeon).", "a search for a fragment's poses among spectators with the learned potential PET-MAD (80 atoms): 352 s on 16 vCPUs (AMD EPYC).", "rev-vdW-DF2 search for a saddle and its ends in our DFT code, with the learned potential PET-MAD choosing the steps (80 atoms): 1,302 s on 16 vCPUs (AMD EPYC).", "r²SCAN+rVV10 single point on a slab in our DFT code, with a search for lower electronic states, 2 runs (78 to 80 atoms): 155 to 156 s each on 16 vCPUs (AMD EPYC).", "optB88-vdW single point on a slab in our DFT code, with a search for lower electronic states, 2 runs (78 to 80 atoms): 44 to 166 s each on 16 vCPUs (AMD EPYC, Intel Xeon).", "RPBE single point on a slab in our DFT code, with a search for lower electronic states, 2 runs (78 to 80 atoms): 46 to 50 s each on 16 vCPUs (AMD EPYC).", "rev-vdW-DF2 force constants of an adsorbate by finite differences in our DFT code (80 atoms): 224 s on 16 vCPUs (AMD EPYC)."]}